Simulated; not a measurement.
{"series": "Responses to fields and strains: ZnO with 1 X on cation sites and 1 cation vacancy, in a cell of 48 formula units, stress-free", "what_changes": "the element X", "about": "These values are gathered from the members' own records, and the series may have further members that aren't given here. A pair of members is compared in the methods that have both. The methods disagree on it if two put it in opposite orders, each by more than any stated margin, and it's otherwise too close to tell if one is within that margin. Signs are counted likewise. A percentage is null where the mean size is within the margin. Agreement between methods doesn't show that they're right.", "quantities": [{"quantity": "the wurtzite phase's static permittivity along c", "methods_and_checks": ["DFT, for one domain at 0 K, from structures that the learned potential PET-MAD proposed. Each functional has its own relaxations. Against measurements, the static permittivity of stress-free cells in r²SCAN+rVV10 had errors of +12 to +18% (2 values) in ZnO and its alloys."], "members": [{"member": "Si", "r²SCAN+rVV10": 9.83, "r²SCAN": 9.97, "PBEsol": 11.12, "LDA": 10.38, "HSE06": 9.43}, {"member": "Ge", "r²SCAN+rVV10": 9.92, "r²SCAN": 10.04, "PBEsol": 11.26, "LDA": 10.53, "HSE06": 9.45}, {"member": "Sn", "note": "Its own record lists a doubt. In PBEsol and LDA the wurtzite phase's gap is under 0.6 eV, where a functional's error in the gap can weigh heavily on the responses.", "r²SCAN+rVV10": 9.99, "r²SCAN": 10.05, "PBEsol": 11.21, "LDA": 10.5, "HSE06": 9.4}, {"member": "Ti", "r²SCAN+rVV10": 9.95, "r²SCAN": 10.08, "PBEsol": 11.19, "LDA": 10.46, "HSE06": 9.55}, {"member": "Zr", "r²SCAN+rVV10": 11.06, "r²SCAN": 11.5, "PBEsol": 12.83, "LDA": 11.59, "HSE06": 11.7}, {"member": "Hf", "note": "Its own record lists a doubt. In PBEsol the wurtzite phase's gap is under 0.6 eV, where a functional's error in the gap can weigh heavily on the responses.", "r²SCAN+rVV10": 10.4, "r²SCAN": 10.44, "PBEsol": 11.45, "LDA": 10.72, "HSE06": 9.79}, {"member": "Ce", "r²SCAN+rVV10": 10.29, "r²SCAN": 10.35, "PBEsol": 11.44, "LDA": 10.78, "HSE06": 9.67}], "agreement": {"margin": 0.05, "all methods": {"on_each_member's_sign": {"agree": 7, "disagree": 0}, "on_each_pair's_order": {"agree": 15, "disagree": 2, "too_close_to_tell": 4}}, "r²SCAN against r²SCAN+rVV10": {"on_each_member's_sign": {"agree": 7, "disagree": 0}, "on_each_pair's_order": {"agree": 18, "disagree": 0, "too_close_to_tell": 3}, "mean_difference": 0.141, "mean_absolute_difference_as_percent_of_the_mean_size": 1.4, "mean_absolute_difference_in_changes_between_members_as_percent_of_their_mean_size": 28.7}, "PBEsol against r²SCAN+rVV10": {"on_each_member's_sign": {"agree": 7, "disagree": 0}, "on_each_pair's_order": {"agree": 17, "disagree": 0, "too_close_to_tell": 4}, "mean_difference": 1.29, "mean_absolute_difference_as_percent_of_the_mean_size": 12.7, "mean_absolute_difference_in_changes_between_members_as_percent_of_their_mean_size": 52.3}, "LDA against r²SCAN+rVV10": {"on_each_member's_sign": {"agree": 7, "disagree": 0}, "on_each_pair's_order": {"agree": 17, "disagree": 1, "too_close_to_tell": 3}, "mean_difference": 0.503, "mean_absolute_difference_as_percent_of_the_mean_size": 4.9, "mean_absolute_difference_in_changes_between_members_as_percent_of_their_mean_size": 20.2}, "HSE06 against r²SCAN+rVV10": {"on_each_member's_sign": {"agree": 7, "disagree": 0}, "on_each_pair's_order": {"agree": 16, "disagree": 0, "too_close_to_tell": 5}, "mean_difference": -0.35, "mean_absolute_difference_as_percent_of_the_mean_size": 5.2, "mean_absolute_difference_in_changes_between_members_as_percent_of_their_mean_size": 88.0}}}, {"quantity": "the wurtzite phase's e33, in C/m²", "methods_and_checks": ["DFT, for one domain at 0 K, from structures that the learned potential PET-MAD proposed. Each functional has its own relaxations. Against measurements, the constants e of stress-free cells in r²SCAN+rVV10 had errors of +9 to +43% (3 values) in ZnO and its alloys."], "members": [{"member": "Si", "r²SCAN+rVV10": 1.3, "r²SCAN": 1.23, "PBEsol": 1.21, "LDA": 1.28, "HSE06": 1.14}, {"member": "Ge", "r²SCAN+rVV10": 1.31, "r²SCAN": 1.24, "PBEsol": 1.22, "LDA": 1.29, "HSE06": 1.15}, {"member": "Sn", "note": "Its own record lists a doubt. In PBEsol and LDA the wurtzite phase's gap is under 0.6 eV, where a functional's error in the gap can weigh heavily on the responses.", "r²SCAN+rVV10": 1.51, "r²SCAN": 1.41, "PBEsol": 1.37, "LDA": 1.46, "HSE06": 1.29}, {"member": "Ti", "r²SCAN+rVV10": 1.3, "r²SCAN": 1.23, "PBEsol": 1.2, "LDA": 1.27, "HSE06": 1.14}, {"member": "Zr", "r²SCAN+rVV10": 1.45, "r²SCAN": 1.38, "PBEsol": 1.34, "LDA": 1.42, "HSE06": 1.15}, {"member": "Hf", "note": "Its own record lists a doubt. In PBEsol the wurtzite phase's gap is under 0.6 eV, where a functional's error in the gap can weigh heavily on the responses.", "r²SCAN+rVV10": 1.58, "r²SCAN": 1.47, "PBEsol": 1.42, "LDA": 1.51, "HSE06": 1.33}, {"member": "Ce", "r²SCAN+rVV10": 1.41, "r²SCAN": 1.31, "PBEsol": 1.28, "LDA": 1.39, "HSE06": 1.17}], "agreement": {"margin": 0.015, "all methods": {"on_each_member's_sign": {"agree": 7, "disagree": 0}, "on_each_pair's_order": {"agree": 14, "disagree": 1, "too_close_to_tell": 6}}, "r²SCAN against r²SCAN+rVV10": {"on_each_member's_sign": {"agree": 7, "disagree": 0}, "on_each_pair's_order": {"agree": 18, "disagree": 0, "too_close_to_tell": 3}, "mean_difference": -0.0843, "mean_absolute_difference_as_percent_of_the_mean_size": 6.0, "mean_absolute_difference_in_changes_between_members_as_percent_of_their_mean_size": 15.0}, "PBEsol against r²SCAN+rVV10": {"on_each_member's_sign": {"agree": 7, "disagree": 0}, "on_each_pair's_order": {"agree": 18, "disagree": 0, "too_close_to_tell": 3}, "mean_difference": -0.117, "mean_absolute_difference_as_percent_of_the_mean_size": 8.3, "mean_absolute_difference_in_changes_between_members_as_percent_of_their_mean_size": 24.3}, "LDA against r²SCAN+rVV10": {"on_each_member's_sign": {"agree": 7, "disagree": 0}, "on_each_pair's_order": {"agree": 18, "disagree": 0, "too_close_to_tell": 3}, "mean_difference": -0.0343, "mean_absolute_difference_as_percent_of_the_mean_size": 2.4, "mean_absolute_difference_in_changes_between_members_as_percent_of_their_mean_size": 15.7}, "HSE06 against r²SCAN+rVV10": {"on_each_member's_sign": {"agree": 7, "disagree": 0}, "on_each_pair's_order": {"agree": 14, "disagree": 1, "too_close_to_tell": 6}, "mean_difference": -0.213, "mean_absolute_difference_as_percent_of_the_mean_size": 15.1, "mean_absolute_difference_in_changes_between_members_as_percent_of_their_mean_size": 48.6}}}, {"quantity": "the wurtzite phase's d33 with its plane clamped, in pm/V", "methods_and_checks": ["DFT, for one domain at 0 K, from structures that the learned potential PET-MAD proposed. Each functional has its own relaxations. Against measurements, the constants d of stress-free cells in r²SCAN+rVV10 had errors of +71 to +122% (2 values) in ZnO and its alloys."], "members": [{"member": "Si", "r²SCAN+rVV10": 6.24, "r²SCAN": 5.95, "PBEsol": 5.97, "LDA": 5.73, "HSE06": 5.54}, {"member": "Ge", "r²SCAN+rVV10": 6.33, "r²SCAN": 6.02, "PBEsol": 6.04, "LDA": 5.81, "HSE06": 5.6}, {"member": "Sn", "note": "Its own record lists a doubt. In PBEsol and LDA the wurtzite phase's gap is under 0.6 eV, where a functional's error in the gap can weigh heavily on the responses.", "r²SCAN+rVV10": 7.98, "r²SCAN": 7.41, "PBEsol": 7.27, "LDA": 7.07, "HSE06": 6.71}, {"member": "Ti", "r²SCAN+rVV10": 6.35, "r²SCAN": 6.03, "PBEsol": 6.01, "LDA": 5.78, "HSE06": 5.59}, {"member": "Zr", "r²SCAN+rVV10": 7.3, "r²SCAN": 6.97, "PBEsol": 6.9, "LDA": 6.61, "HSE06": 5.93}, {"member": "Hf", "note": "Its own record lists a doubt. In PBEsol the wurtzite phase's gap is under 0.6 eV, where a functional's error in the gap can weigh heavily on the responses.", "r²SCAN+rVV10": 8.54, "r²SCAN": 7.83, "PBEsol": 7.61, "LDA": 7.42, "HSE06": 7.02}, {"member": "Ce", "r²SCAN+rVV10": 6.73, "r²SCAN": 6.23, "PBEsol": 6.2, "LDA": 6.19, "HSE06": 5.53}], "agreement": {"margin": 0.05, "all methods": {"on_each_member's_sign": {"agree": 7, "disagree": 0}, "on_each_pair's_order": {"agree": 16, "disagree": 2, "too_close_to_tell": 3}}, "r²SCAN against r²SCAN+rVV10": {"on_each_member's_sign": {"agree": 7, "disagree": 0}, "on_each_pair's_order": {"agree": 20, "disagree": 0, "too_close_to_tell": 1}, "mean_difference": -0.433, "mean_absolute_difference_as_percent_of_the_mean_size": 6.1, "mean_absolute_difference_in_changes_between_members_as_percent_of_their_mean_size": 17.6}, "PBEsol against r²SCAN+rVV10": {"on_each_member's_sign": {"agree": 7, "disagree": 0}, "on_each_pair's_order": {"agree": 19, "disagree": 0, "too_close_to_tell": 2}, "mean_difference": -0.496, "mean_absolute_difference_as_percent_of_the_mean_size": 7.0, "mean_absolute_difference_in_changes_between_members_as_percent_of_their_mean_size": 27.0}, "LDA against r²SCAN+rVV10": {"on_each_member's_sign": {"agree": 7, "disagree": 0}, "on_each_pair's_order": {"agree": 19, "disagree": 0, "too_close_to_tell": 2}, "mean_difference": -0.694, "mean_absolute_difference_as_percent_of_the_mean_size": 9.8, "mean_absolute_difference_in_changes_between_members_as_percent_of_their_mean_size": 24.8}, "HSE06 against r²SCAN+rVV10": {"on_each_member's_sign": {"agree": 7, "disagree": 0}, "on_each_pair's_order": {"agree": 16, "disagree": 2, "too_close_to_tell": 3}, "mean_difference": -1.08, "mean_absolute_difference_as_percent_of_the_mean_size": 15.3, "mean_absolute_difference_in_changes_between_members_as_percent_of_their_mean_size": 38.1}}}, {"quantity": "the wurtzite phase's thickness coupling kt², in %", "methods_and_checks": ["DFT, for one domain at 0 K, from structures that the learned potential PET-MAD proposed. Each functional has its own relaxations. This quantity wasn't checked against measurements in ZnO."], "members": [{"member": "Si", "r²SCAN+rVV10": 8.5, "r²SCAN": 7.7, "PBEsol": 6.8, "LDA": 7.4, "HSE06": 7.0}, {"member": "Ge", "r²SCAN+rVV10": 8.6, "r²SCAN": 7.8, "PBEsol": 6.9, "LDA": 7.4, "HSE06": 7.1}, {"member": "Sn", "note": "Its own record lists a doubt. In PBEsol and LDA the wurtzite phase's gap is under 0.6 eV, where a functional's error in the gap can weigh heavily on the responses.", "r²SCAN+rVV10": 12.0, "r²SCAN": 10.5, "PBEsol": 9.1, "LDA": 10.0, "HSE06": 9.4}, {"member": "Ti", "r²SCAN+rVV10": 8.6, "r²SCAN": 7.7, "PBEsol": 6.8, "LDA": 7.3, "HSE06": 7.0}, {"member": "Zr", "r²SCAN+rVV10": 9.8, "r²SCAN": 8.6, "PBEsol": 7.5, "LDA": 8.4, "HSE06": 6.2}, {"member": "Hf", "note": "Its own record lists a doubt. In PBEsol the wurtzite phase's gap is under 0.6 eV, where a functional's error in the gap can weigh heavily on the responses.", "r²SCAN+rVV10": 12.8, "r²SCAN": 11.1, "PBEsol": 9.6, "LDA": 10.5, "HSE06": 9.7}, {"member": "Ce", "r²SCAN+rVV10": 9.5, "r²SCAN": 8.2, "PBEsol": 7.3, "LDA": 8.3, "HSE06": 7.0}], "agreement": {"margin": 0.15, "all methods": {"on_each_member's_sign": {"agree": 7, "disagree": 0}, "on_each_pair's_order": {"agree": 11, "disagree": 4, "too_close_to_tell": 6}}, "r²SCAN against r²SCAN+rVV10": {"on_each_member's_sign": {"agree": 7, "disagree": 0}, "on_each_pair's_order": {"agree": 18, "disagree": 0, "too_close_to_tell": 3}, "mean_difference": -1.17, "mean_absolute_difference_as_percent_of_the_mean_size": 11.7, "mean_absolute_difference_in_changes_between_members_as_percent_of_their_mean_size": 21.5}, "PBEsol against r²SCAN+rVV10": {"on_each_member's_sign": {"agree": 7, "disagree": 0}, "on_each_pair's_order": {"agree": 18, "disagree": 0, "too_close_to_tell": 3}, "mean_difference": -2.26, "mean_absolute_difference_as_percent_of_the_mean_size": 22.6, "mean_absolute_difference_in_changes_between_members_as_percent_of_their_mean_size": 35.4}, "LDA against r²SCAN+rVV10": {"on_each_member's_sign": {"agree": 7, "disagree": 0}, "on_each_pair's_order": {"agree": 17, "disagree": 0, "too_close_to_tell": 4}, "mean_difference": -1.5, "mean_absolute_difference_as_percent_of_the_mean_size": 15.0, "mean_absolute_difference_in_changes_between_members_as_percent_of_their_mean_size": 25.8}, "HSE06 against r²SCAN+rVV10": {"on_each_member's_sign": {"agree": 7, "disagree": 0}, "on_each_pair's_order": {"agree": 11, "disagree": 4, "too_close_to_tell": 6}, "mean_difference": -2.34, "mean_absolute_difference_as_percent_of_the_mean_size": 23.5, "mean_absolute_difference_in_changes_between_members_as_percent_of_their_mean_size": 50.2}}}, {"quantity": "the wurtzite phase's C33, in GPa", "methods_and_checks": ["DFT, for one domain at 0 K, from structures that the learned potential PET-MAD proposed. Each functional has its own relaxations. Against measurements, the stiffness of stress-free cells in r²SCAN+rVV10 had errors of −19 to +14% (5 values) in ZnO and its alloys."], "members": [{"member": "Si", "r²SCAN+rVV10": 209.0, "r²SCAN": 207.0, "PBEsol": 203.0, "LDA": 223.0, "HSE06": 206.0}, {"member": "Ge", "r²SCAN+rVV10": 207.0, "r²SCAN": 206.0, "PBEsol": 202.0, "LDA": 222.0, "HSE06": 205.0}, {"member": "Sn", "note": "Its own record lists a doubt. In PBEsol and LDA the wurtzite phase's gap is under 0.6 eV, where a functional's error in the gap can weigh heavily on the responses.", "r²SCAN+rVV10": 189.0, "r²SCAN": 191.0, "PBEsol": 189.0, "LDA": 206.0, "HSE06": 192.0}, {"member": "Ti", "r²SCAN+rVV10": 205.0, "r²SCAN": 204.0, "PBEsol": 200.0, "LDA": 219.0, "HSE06": 203.0}, {"member": "Zr", "r²SCAN+rVV10": 199.0, "r²SCAN": 197.0, "PBEsol": 194.0, "LDA": 214.0, "HSE06": 193.0}, {"member": "Hf", "note": "Its own record lists a doubt. In PBEsol the wurtzite phase's gap is under 0.6 eV, where a functional's error in the gap can weigh heavily on the responses.", "r²SCAN+rVV10": 186.0, "r²SCAN": 188.0, "PBEsol": 186.0, "LDA": 203.0, "HSE06": 189.0}, {"member": "Ce", "r²SCAN+rVV10": 210.0, "r²SCAN": 211.0, "PBEsol": 207.0, "LDA": 225.0, "HSE06": 212.0}], "agreement": {"margin": 1.5, "all methods": {"on_each_member's_sign": {"agree": 7, "disagree": 0}, "on_each_pair's_order": {"agree": 18, "disagree": 0, "too_close_to_tell": 3}}, "r²SCAN against r²SCAN+rVV10": {"on_each_member's_sign": {"agree": 7, "disagree": 0}, "on_each_pair's_order": {"agree": 19, "disagree": 0, "too_close_to_tell": 2}, "mean_difference": -0.143, "mean_absolute_difference_as_percent_of_the_mean_size": 0.8, "mean_absolute_difference_in_changes_between_members_as_percent_of_their_mean_size": 18.3}, "PBEsol against r²SCAN+rVV10": {"on_each_member's_sign": {"agree": 7, "disagree": 0}, "on_each_pair's_order": {"agree": 19, "disagree": 0, "too_close_to_tell": 2}, "mean_difference": -3.43, "mean_absolute_difference_as_percent_of_the_mean_size": 1.7, "mean_absolute_difference_in_changes_between_members_as_percent_of_their_mean_size": 25.0}, "LDA against r²SCAN+rVV10": {"on_each_member's_sign": {"agree": 7, "disagree": 0}, "on_each_pair's_order": {"agree": 19, "disagree": 0, "too_close_to_tell": 2}, "mean_difference": 15.3, "mean_absolute_difference_as_percent_of_the_mean_size": 7.6, "mean_absolute_difference_in_changes_between_members_as_percent_of_their_mean_size": 12.5}, "HSE06 against r²SCAN+rVV10": {"on_each_member's_sign": {"agree": 7, "disagree": 0}, "on_each_pair's_order": {"agree": 18, "disagree": 0, "too_close_to_tell": 3}, "mean_difference": -0.714, "mean_absolute_difference_as_percent_of_the_mean_size": 1.5, "mean_absolute_difference_in_changes_between_members_as_percent_of_their_mean_size": 35.8}}}]}